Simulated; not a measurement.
{"series": "A molecule breaks one of a surface atom's bonds (the etchant: F₂; the proton's relay: none; the surface: Si(111), with one F on each top Si atom; the site: 1; the atom's end groups at first: F; the kind of bond: one to the solid; the earlier steps' gas: F₂)", "what_changes": "the number of earlier steps on that atom", "about": "These values are gathered from the members' own records, and the series may have further members that aren't given here. A pair of members is compared in the methods that have both. The methods disagree on it if two put it in opposite orders, each by more than any stated margin, and it's otherwise too close to tell if one is within that margin. Signs are counted likewise. A percentage is null where the mean size is within the margin. Agreement between methods doesn't show that they're right.", "quantities": [{"quantity": "the reaction energy, in eV", "methods_and_checks": ["Plane-wave PAW DFT on slabs in the DFT code, with no zero-point terms. A learned potential proposed the structures, r²SCAN+rVV10 converged them, and any other method is a single point on those. Where 17 saddles from the same search were set against experiments, mostly for small molecules on silicon and metals, r²SCAN+rVV10's energy from the gas was off by 0.38 eV on average (70% of their mean size), and too low in 16. Against seven measured activation energies of eliminations from silanes, halodisilanes and germanes in the gas, r²SCAN+rVV10 with zero-point terms was off by 0.18 eV on average (8%), and missed our mark on the changes between like reactions (0.28 eV off, or about 100% of their mean size). On those molecules ωB97M-V (7%) and CCSD(T) (5%) met our marks. The highest step of one atom's removal didn't predict the measured activation energies of eight whole etches of Si and SiO₂, and missed our mark. Three of those, all by halogens or their atoms, had a stage for which no path to a stable product was found, and the other five were off by 0.8 eV on average (about 80%). RPBE has no dispersion term, so can put a state that dispersion binds, as it does a large adsorbed molecule, far too high. The methods' agreement is therefore also counted without it."], "members": [{"member": "0, (*Si)₃SiF, bond to *Si (a back bond)", "note": "Its own record lists a doubt. A search for the etchant's first reaction there has a record of its own. In the surface after the step F74 lies 1.7 Å under Si46, where it may not get directly from the gas.", "r²SCAN+rVV10": -6.84, "HSE06-D3(BJ)": -6.49, "rev-vdW-DF2": -6.41, "RPBE": -5.57, "ωB97M-V": -6.97}, {"member": "1, (*Si)₂SiF₂, bond to *Si (a back bond)", "note": "Its own record lists a doubt. A search for the etchant's first reaction there has a record of its own. In the surface before the step F74 lies 1.7 Å under Si46, where it may not get directly from the gas. It's to the lowest product found. In the lowest product F76 lies 2.4 Å under Si46, where it may not get directly from the gas.", "r²SCAN+rVV10": -7.6, "HSE06-D3(BJ)": -7.23, "rev-vdW-DF2": -7.11, "RPBE": -6.45, "ωB97M-V": -7.64}, {"member": "2, (*Si)SiF₃, bond to *Si (a back bond)", "note": "Its own record lists a doubt. In the surface before the step F74 lies 2.4 Å under Si46, where it may not get directly from the gas. Earlier steps left its group in a pit, and the value includes the relief of any strain there. It's to the lowest product found. The path's own is -6.89 eV in r²SCAN+rVV10.", "r²SCAN+rVV10": -8.26, "HSE06-D3(BJ)": -8.13, "rev-vdW-DF2": -7.93, "RPBE": -8.19}], "agreement": {"margin": 0.03, "all methods but RPBE": {"on_each_member's_sign": {"agree": 3, "disagree": 0}, "on_each_pair's_order": {"agree": 3, "disagree": 0}}, "all methods": {"on_each_member's_sign": {"agree": 3, "disagree": 0}, "on_each_pair's_order": {"agree": 3, "disagree": 0}}, "HSE06-D3(BJ) against r²SCAN+rVV10": {"on_each_member's_sign": {"agree": 3, "disagree": 0}, "on_each_pair's_order": {"agree": 3, "disagree": 0}, "mean_difference": 0.283, "mean_absolute_difference_as_percent_of_the_mean_size": 3.7, "mean_absolute_difference_in_changes_between_members_as_percent_of_their_mean_size": 16.9}, "rev-vdW-DF2 against r²SCAN+rVV10": {"on_each_member's_sign": {"agree": 3, "disagree": 0}, "on_each_pair's_order": {"agree": 3, "disagree": 0}, "mean_difference": 0.417, "mean_absolute_difference_as_percent_of_the_mean_size": 5.5, "mean_absolute_difference_in_changes_between_members_as_percent_of_their_mean_size": 11.3}, "ωB97M-V against r²SCAN+rVV10": {"on_each_member's_sign": {"agree": 2, "disagree": 0}, "on_each_pair's_order": {"agree": 1, "disagree": 0}, "mean_difference": -0.085, "mean_absolute_difference_as_percent_of_the_mean_size": 1.2, "mean_absolute_difference_in_changes_between_members_as_percent_of_their_mean_size": 11.8}, "RPBE against r²SCAN+rVV10": {"on_each_member's_sign": {"agree": 3, "disagree": 0}, "on_each_pair's_order": {"agree": 3, "disagree": 0}, "mean_difference": 0.83, "mean_absolute_difference_as_percent_of_the_mean_size": 11.0, "mean_absolute_difference_in_changes_between_members_as_percent_of_their_mean_size": 84.5}}}]}